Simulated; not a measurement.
{"formula": "Rb3Np3VS8", "space_group": "R-3m", "property": "relaxed structure and formation energy", "method": {"name": "r²SCAN+rVV10", "program": "dft", "known_error": "On compounds of Pa to Cm in our tests, with or without rVV10, it missed over 50 measured formation enthalpies by 0.07 to 0.08 eV per atom and 147 volumes by 2.2% on average."}, "notes": ["A learned potential took the relaxation's first steps, and DFT finished it. No distortion of lower symmetry was looked for, except any that an order of spins or orbitals brings, so the crystal may be unstable against one.", "The values with spin–orbit coupling rest on a further run, with no atom moved and the spins started along c. All the others leave it out. With Pa to Cm we haven't tested the coupling's effect on the formation energy against measurement, and it can differ much between functionals and between programs.", "The hull is built from a list of measured and predicted phases of these elements, in the same method. Most of those were relaxed by a learned potential and then loosely by DFT, which in a few left the potential's cell as it was.", "In our tests the cohesive energies of 22 transition metals missed by 0.4 eV per atom on average, and a compound carries its elements' errors in proportion.", "In our tests the cohesive energies of Th to Cm missed by up to 1 eV per atom.", "A label such as S1 counts that element's sites, in the structure's order.", "The formation energy is relative to bcc Rb, α-Np, bcc V and orthorhombic S₈.", "Our list of phases has no other structure of this formula, so none was compared.", "A partly filled 5f shell has several states in r²SCAN, and a calculation can end in one that is up to 0.1 eV per atom above the lowest, with another gap and another ranking of the magnetic orders.", "The moments on neptunium are the spins alone, without the orbital moment, which opposes the spin and is usually as large or larger. The real moments on neptunium, and their order, may be quite different, or they may vanish.", "Neptunium has no stable isotope, so this crystal is radioactive.", "Its two gaps alone don't show whether spin–orbit coupling has inverted the bands.", "With spin–orbit coupling a gap in r²SCAN+rVV10 is usually too narrow, unless the bands are inverted, so it needn't be nearer the real one than the gap without.", "r²SCAN+rVV10 can choose the wrong magnetic order, or give one to a crystal that really has none."], "caution": "Some of these results are doubtful; see the notes after them.", "values": {"formation_energy_eV_per_atom": -1.741, "energy_above_hull_meV_per_atom": 47, "cohesive_energy_eV_per_atom": 4.86, "band_gap_eV": 0.32, "gap_is_direct": false, "least_direct_gap_eV": 0.38, "density_g_per_cm3": 5.03, "volume_Å3_per_atom": 28.06, "magnetic_order": "ferromagnetic", "kind_of_order_is_decided_in_this_method": false, "net_moment_μB_per_formula_unit": 13.0, "formation_energy_with_spin_orbit_eV_per_atom": -1.724, "band_gap_with_spin_orbit_eV": 0.16, "dimensions_of_bonding": 3, "is_polar": false, "nearest_neighbours_Å": {"V–S": 2.6, "Np–S": 2.73, "Rb–S": 3.27}, "neighbours": {"Rb": "6 S (2 at 3.27 and 4 at 3.32 Å)", "Np": "6 S (4 at 2.73 and 2 at 2.75 Å) [NpS₆ octahedron, angles 82 to 98°]", "V": "6 S at 2.60 Å [VS₆ octahedron, angles 87 to 93°]", "S1": "3 Np at 2.75 Å and 3 Rb at 3.27 Å", "S2": "1 V at 2.60 Å, 2 Np at 2.73 Å and 2 Rb at 3.32 Å"}, "shortest_distances_of_other_pairs_Å": {"Rb–Rb": 3.96, "Np–Np": 3.96, "Np–V": 3.96}, "lowest_mixture_of_other_formulas": [{"formula": "RbNpS2", "space_group": "R-3m", "share_of_atoms": 0.48, "formation_energy_eV_per_atom": -1.922, "structure_is_from": "Alexandria"}, {"formula": "Np3S5", "space_group": "Pnma", "share_of_atoms": 0.213, "formation_energy_eV_per_atom": -2.07, "structure_is_from": "the Materials Project"}, {"formula": "Rb3VS4", "space_group": "Pnma", "share_of_atoms": 0.213, "formation_energy_eV_per_atom": -1.405, "structure_is_from": "the Materials Project"}, {"formula": "V3S4", "space_group": "C2/m", "share_of_atoms": 0.093, "formation_energy_eV_per_atom": -1.323, "structure_is_from": "the Materials Project"}], "energy_above_that_mixture_meV_per_atom": 47}, "structure": {"cell": {"a": 7.919, "c": 23.248}, "sites": [["Rb", "9d", 0.5, 0, 0.5], ["Np", "9e", 0.5, 0, 0], ["V", "3a", 0, 0, 0], ["S", "6c", 0, 0, 0.2673], ["S", "18h", 0.159, 0.841, 0.0608]], "relaxed_in": "r²SCAN+rVV10", "before_relaxation": {"source": "a calculated one from the Alexandria database", "space_group": "R-3m", "cell": {"a": 7.866, "c": 23.552}, "sites": [["Rb", "9d", 0.5, 0, 0.5], ["Np", "9e", 0.5, 0, 0], ["V", "3a", 0, 0, 0], ["S", "6c", 0, 0, 0.2687], ["S", "18h", 0.1574, 0.8426, 0.0597]]}}, "notes_on_the_results": {"notes": ["Through its 6 S, Np shares edges with 4 Np and 2 V. Through its 6 S, V shares edges with 6 Np. That count leaves out Rb.", "The magnetic order is undecided, since an order that lay near or below parallel spins in rougher runs has no final run on this structure.", "A distortion to a lower symmetry strains the crystal by up to 0.4% and shifts atoms by up to 0.04 Å, which is averaged out in the structure that is given. Before that averaging, 2/3 of Np has 6 S (2 at 2.70, 2 at 2.73 and 2 at 2.75 Å) and 1/3 has 6 S (2 at 2.77 and 4 at 2.78 Å).", "The band gap is indirect, from the zone-boundary point k = (0, 0.5, 1) to the zone-boundary point k = (0.5, 0, 0.5). Both edges of the gap belong to the majority spin. The least direct gap within one spin lies at the zone-boundary point k = (0, 0.5, 1). r²SCAN puts the filled 5f levels of neptunium too high and the empty ones too low, so the real gap may be much wider than r²SCAN's. Here k is in the reciprocal axes of the conventional cell."]}, "run_times": {"relaxation_and_ground_state": ["The learned potential PET-OMat, first guess at the structure, which DFT may not use (15 atoms): 8 s on 4 vCPUs (AMD EPYC).", "r²SCAN+rVV10 single point (15 atoms, 25 k-points, spin-polarised): 2.5 min on 4 vCPUs (Intel Xeon).", "r²SCAN+rVV10 single point, 17 runs (spin-polarised): from 45 s (15 atoms, 100 k-points, light settings) to 35 min (30 atoms, 160 k-points) on 16 vCPUs, summing to 92 min.", "r²SCAN+rVV10 single point (30 atoms, 160 k-points, spin-polarised): 57 min on 32 vCPUs (Intel Xeon).", "r²SCAN+rVV10 relaxation, 8 runs (spin-polarised): from 2.6 min (15 atoms, 100 k-points, 6 steps) to 58 min (30 atoms, 160 k-points, 2 steps) on 16 vCPUs, summing to 2.2 h.", "r²SCAN+rVV10 single point, with its SCF unconverged (30 atoms, 160 k-points, spin-polarised): 89 min on 16 vCPUs (Intel Xeon).", "r²SCAN+rVV10 single point with band energies, 3 runs (15 atoms, spin-polarised): from 2.0 min (36 k-points, bands at 16 k-points) to 18 min (320 k-points, bands at 87 k-points) on 16 vCPUs (Intel Xeon), summing to 34 min.", "r²SCAN+rVV10+SOC single point with band energies, 2 runs (15 atoms, 36 k-points): 7.7 min (bands at 16 k-points) and 41 min (with a search for the band edges over many further k-points) on 16 vCPUs (Intel Xeon).", "Together these used 137 vCPU-hours."]}}